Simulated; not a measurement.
{"formula": "KMn3FeO8", "space_group": "Cm", "property": "altermagnetism and spin splitting", "method": {"name": "r²SCAN+U (U = 1.7 eV on Mn and 2.5 eV on Fe)", "program": "dft", "known_error": "Its classing of a given order agreed with a second analysis for all 137 antiferromagnets in our tests, so it is as sure as the calculated order and structure."}, "notes": ["The remaining notes are on the crystal's structure and ground state.", "In our tests on oxides, the gap in r²SCAN with a U missed measured ones by 0.5 eV on average, and was about as often too wide as too narrow.", "r²SCAN+U can choose the wrong magnetic order, or give one to a crystal that really has none."], "values": {"is_altermagnet": false, "largest_spin_moment_within_a_sphere_μB": 3.92}, "structure": {"cell": {"a": 13.709, "b": 2.905, "c": 9.698, "beta": 133.51}, "sites": [["K", "2a", 0, 0, 0], ["Mn", "2a", 0.1493, 0, 0.4765], ["Mn", "2a", 0.3378, 0, 0.1843], ["Mn", "2a", 0.8543, 0, 0.5216], ["Fe", "2a", 0.6638, 0, 0.8151], ["O", "2a", 0.035, 0, 0.7181], ["O", "2a", 0.3049, 0, 0.9626], ["O", "2a", 0.3503, 0, 0.3947], ["O", "2a", 0.3398, 0, 0.6397], ["O", "2a", 0.6579, 0, 0.3522], ["O", "2a", 0.6588, 0, 0.6078], ["O", "2a", 0.7141, 0, 0.0741], ["O", "2a", 0.9614, 0, 0.2897]], "relaxed_in": "r²SCAN+U (U = 1.7 eV on Mn and 2.5 eV on Fe)", "starting_structure": "a guess, made by putting other elements into another crystal's structure, and relaxing or resizing it with learned potentials"}, "ground_state": {"method": "r²SCAN+U", "program": "dft", "energy_above_hull_meV_per_atom": 0, "magnetic_order": "antiferromagnetic"}, "notes_on_the_results": {"notes": ["In the calculated order, spins are parallel out to 2.92 Å, and opposed in all of the Fe–Mn2 pairs at 2.98 Å and in all of the Fe–Mn3 pairs at 3.40 Å. An element's sites are numbered as they come in the structure. The real crystal's pattern can be another.", "It isn't an altermagnet, since a translation takes one spin's atoms to the other's, which makes the two spins' bands the same at every k-point. None of the orders that were searched is one."]}}